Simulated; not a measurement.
{"formula": "Pt4Sb", "space_group": "Imma", "property": "electric field gradients and quadrupole couplings", "method": {"name": "r²SCAN", "program": "dft", "known_error": "These runs use's own PAW data, which differ from the ground state's."}, "notes": ["The gradients are for atoms at rest. Vzz is the tensor's principal value of largest size. A coupling is the size of eQVzz/h, for the isotope's tabulated quadrupole moment Q (Stone, IAEA, INDC(NDS)-0833, 2021). A site's number counts its element's sites in the structure's order.", "Spin–orbit coupling is left out, which can move the gradients at and beside Pt and Sb. In our tests it moved some heavy elements' by next to nothing, and Bi's in Bi₂Se₃ by over half."], "caution": "Some of these results are doubtful; see the notes after them.", "values": {"sites": {"Pt1": {"Vzz_1e21_V_per_m2": -19.2, "asymmetry": 0.09, "Vzz_axis": "at 43° to its shortest bond (to Pt)"}, "Pt2": {"Vzz_1e21_V_per_m2": 16.5, "asymmetry": 0.83, "Vzz_axis": "along b (towards a neighbouring Sb)"}, "Pt3": {"Vzz_1e21_V_per_m2": -6.01, "asymmetry": 0.84, "Vzz_axis": "at 57° to its shortest bond (to Pt)"}, "Sb": {"Vzz_1e21_V_per_m2": 10.3, "asymmetry": 0.01, "isotope": "121Sb", "quadrupole_coupling_size_MHz": 135, "highest_NQR_line_MHz": 40.4}}}, "structure": {"cell": {"a": 3.814, "b": 5.602, "c": 15.732}, "sites": [["Pt", "4a", 0, 0, 0], ["Pt", "4e", 0, 0.25, 0.406], ["Pt", "8h", 0, 0.0117, 0.1897], ["Sb", "4e", 0, 0.25, 0.6086]], "relaxed_in": "r²SCAN", "starting_structure": "a calculated one from the Alexandria database"}, "ground_state": {"method": "r²SCAN", "program": "dft", "energy_above_hull_meV_per_atom": 114, "magnetic_order": "none"}, "notes_on_the_results": {"notes": ["By Löwdin's projections in the DFT code, Pt1's d orbitals hold 9.06 electrons, and dxy + dx²−y² − (dxz + dyz)/2 − dz² is +0.03, with z along the axis of Vzz; Pt2's d orbitals hold 9.03 electrons, and dxy + dx²−y² − (dxz + dyz)/2 − dz² is +0.09, with z along the axis of Vzz; Pt3's d orbitals hold 9.00 electrons, and dxy + dx²−y² − (dxz + dyz)/2 − dz² is −0.04, with z along the axis of Vzz. These counts move charge from anions to cations, so they compare only between sites with like neighbours, and to about 0.03 electron. A positive imbalance makes Vzz more positive, but uneven p orbitals, which aren't counted, often outweigh it.", "The gradient at Pt1, Pt2 and Pt3 is what is left of large parts that cancel.", "At Sb, a coarser mesh of k-points may change the gradient by up to a quarter, or by 0.04 × 10²¹ V/m² where it is small.", "We haven't compared a gradient at Pt1, Pt2 and Pt3 with measurement, so the known error doesn't cover it.", "Where the asymmetry is near 1, Vzz's sign and axis say little."]}, "run_times": {"this_property": ["r²SCAN single point with electric field gradients (10 atoms, 2,592 k-points): 32 s on 16 vCPUs (Intel Xeon).", "r²SCAN single point with electric field gradients on a coarser k-mesh as a check (10 atoms, 1,296 k-points): 84 s on 4 vCPUs (Intel Xeon).", "r²SCAN single point (10 atoms, 560 k-points): 48 s on 4 vCPUs (Intel Xeon).", "Together these used 17 vCPU-minutes."]}}